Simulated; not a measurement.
{"formula": "BaO", "space_group": "Fm-3m", "property": "relaxed structure and ground state", "method": {"name": "r²SCAN", "program": "ABINIT 10.8.3", "in_general": "The crystal is relaxed with density functional theory in ABINIT, a plane-wave PAW code, using r²SCAN, a meta-GGA functional, with spin. DFT starts from a learned potential's guess (PET-MAD or PET-OMat) where that lies near the starting structure, and from the starting structure too where the guess goes far. A few collinear magnetic orders are tried wherever a moment survives, and the relaxation keeps the starting symmetry unless such an order lowers it. All this is at 0 K, for perfectly ordered crystals, without zero-point energy, spin–orbit coupling, a Hubbard U or long-range dispersion forces. ABINIT's PAW files are the JTH set, which was made with PBE.", "caveats": ["With this program's PAW files, the formation energies of some oxides, nitrides and fluorides lay 0.04 to 0.07 eV per atom from another program's in tests."]}, "values": {"volume_Å3_per_atom": 21.67, "density_g_per_cm3": 5.87, "formation_energy_eV_per_atom": -2.694, "band_gap_eV": 2.38, "least_direct_gap_eV": 2.38, "magnetic_order": "none"}, "structure": {"cell": {"a": 5.576}, "sites": [["Ba", "4a", 0, 0, 0], ["O", "4b", 0.5, 0.5, 0.5]], "relaxed_in": "r²SCAN", "starting_structure": "a measured one from the Crystallography Open Database", "before_relaxation": {"space_group": "Fm-3m", "cell": {"a": 5.523}, "sites": [["Ba", "4a", 0, 0, 0], ["O", "4b", 0.5, 0.5, 0.5]]}}, "measured": ["Measured at an unlisted temperature: a = 5.523 Å (Wyckoff, Crystal Structures, volume 1, 1963; COD 9008599). That cell is probably in the old kX units, and so may be 0.2% too short. The relaxed volume is 2.9% larger."], "notes_on_the_results": {"notes": ["Relaxed BaO: space group Fm-3m, 2 atoms in the primitive cell, 21.67 Å³ per atom, 5.87 g/cm³", "Neighbours: Ba has 6 O at 2.79 Å [BaO₆ octahedron]. O has 6 Ba at 2.79 Å. The shortest Ba–Ba distance is 3.94 Å.", "Formation energy: −2.694 eV per atom, from bcc Ba (space group Im-3m) and O₂ molecules.", "Magnetism: no moments survive from a start with parallel spins.", "Band gap (r²SCAN): 2.38 eV, direct, at X."]}, "run_times": {"this_calculation": ["The learned potential PET-MAD, first guess at the structure, which DFT may not use (2 atoms): 9 s on 4 vCPUs (AMD EPYC).", "ABINIT, r²SCAN single point, 2 runs (2 atoms): 22 s (432 k-points) and 27 s (5×5×5 k-mesh, spin-polarised, light settings) on 16 vCPUs (AMD EPYC).", "The learned potential PET-OMat, finite-difference Hessian to precondition DFT's relaxation (2 atoms): 11 s on 4 vCPUs (AMD EPYC).", "ABINIT, r²SCAN relaxation (2 atoms, 5×5×5 k-mesh, 2 steps): 29 s on 16 vCPUs (AMD EPYC).", "ABINIT, r²SCAN single point with band energies (2 atoms, 6×6×6 k-mesh, bands at 91 k-points): 28 s on 16 vCPUs (AMD EPYC).", "Together these used 30 vCPU-minutes."]}}